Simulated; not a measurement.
{"formula": "CdMnO3", "space_group": "R-3", "property": "effective masses", "method": {"name": "r²SCAN+U without spin–orbit coupling or phonons, as the bare bands' conductivity masses, averaged over each edge's carriers at 300 K", "program": "The DFT code and BoltzTraP2 26.3.1"}, "notes": ["A carrier's mass is the harmonic mean over directions.", "The distance to the next band is the least at one k-point, among the states within 0.1 eV of the edge.", "A density-of-states mass is that of one band with both spins which would hold as many carriers.", "The moments are held in their order, which a real crystal may have lost at 300 K. Another order, even of nearly the same energy, can halve or double a heavy mass.", "These masses can depend strongly on the U, and with the same U two codes differed by a quarter in one of our tests. Real carriers in such a crystal may hop as small polarons, which are left out.", "Coordinates of k are in the reciprocal axes of the conventional cell.", "The remaining notes are on the crystal's structure and ground state.", "In our tests on oxides, the gap in r²SCAN with a U missed measured ones by 0.5 eV on average, and was about as often too wide as too narrow.", "r²SCAN+U can choose the wrong magnetic order, or give one to a crystal that really has none."], "caution": "Some of these results are doubtful; see the notes after them.", "structure": {"cell": {"a": 5.118, "c": 14.913}, "sites": [["Cd", "6c", 0, 0, 0.1341], ["Mn", "6c", 0, 0, 0.3387], ["O", "18f", 0.0112, 0.3912, 0.9286]], "relaxed_in": "r²SCAN+U (U = 1.7 eV on Mn)", "starting_structure": "a calculated one from the Open Quantum Materials Database"}, "values": {"electron_mass_mₑ": 2.0, "electron_masses_by_direction_mₑ": {"in the ab plane": 2.4, "along c": 1.6}, "electron_density_of_states_mass_mₑ": 4.4, "effective_density_of_conduction_states_at_300_K_per_cm3": 2.3e+20, "conduction_bottom_at": "near k = (0.56, −0.4, 0.98)", "distance_to_the_next_conduction_band_of_its_spin_eV": 0.26, "distance_to_the_conduction_bottom_of_the_other_spin_eV": 0.94, "hole_mass_mₑ": 3.3, "hole_masses_by_direction_mₑ": {"in the ab plane": 3.5, "along c": 2.9}, "hole_density_of_states_mass_mₑ": 6.3, "effective_density_of_valence_states_at_300_K_per_cm3": 4e+20, "valence_top_at": "near k = (0.32, 0.13, 0.71)", "distance_to_the_next_valence_band_of_its_spin_eV": 0.2, "distance_to_the_valence_top_of_the_other_spin_eV": 0.55}, "ground_state": {"method": "r²SCAN+U", "program": "dft", "energy_above_hull_meV_per_atom": 20, "magnetic_order": "ferromagnetic"}, "notes_on_the_results": {"notes": ["HSE06 puts the conduction bottom at zone-boundary point k = (0, 0.5, 1), so the electrons' masses may differ from these."], "on_the_method": {"known_error": "We have no test on magnets or on bands as narrow as its holes', whose masses depend strongly on the functional and the U, and whose real carriers often hop as small polarons."}}, "run_times": {"this_property": ["r²SCAN+U single point with band energies, 6 runs (10 atoms, 8×8×8 k-mesh, spin-polarised): from 9 s (bands at 2 k-points) to 32 s (bands at 320 k-points) on 16 vCPUs (Intel Xeon), summing to 1.8 min.", "BoltzTraP2, band interpolation and Boltzmann transport (10 atoms, 5 bands, 582 irreducible k-points): 13 s on 4 vCPUs (Intel Xeon).", "Together these used 30 vCPU-minutes."]}}